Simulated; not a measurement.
{"formula": "NiSeO2", "space_group": "C2", "property": "orbital make-up of the electronic states", "method": {"name": "r²SCAN+U+rVV10 (U = 2.4 eV on Ni), with Löwdin's projections of the states", "program": "our DFT code", "known_error": "In our tests on eleven compounds of Cr to Ni, VASP's U, which acts on other orbitals than our DFT code's, gave the d states 1 to 9 points more of the valence edge, in one made the lowest empty state another band's, and moved the d states' centre up by up to 0.4 eV and the anion's p down by up to 0.6 in the five where those were compared, while another choice of orbitals often changes a share by 10 to 60% of itself."}, "notes": ["Our DFT code projects the states on free atoms' orbitals, made orthogonal by Löwdin's method, and our own script averages over energy, so counts and shares are approximate.", "A shell's centre is the mean energy of the middle 80% of its filled states, over all its element's atoms, and its marks are the means around their 10% and 90% points. Its count includes its share of the bonds, so a formally empty shell has one too.", "What a shell has below the lowest energy that is counted, as in the 2s bands of N, O and F, is left out, so its count can be short.", "Energies are from the valence-band top, and states are counted down to −12 eV. A shell may have gaps between its marks, so its centre is a mean and needn't be a level. Weight in a distant band can pull a mark far out, and the centre too.", "The U lowers the filled states of the shell that it acts on and raises the empty ones, so these figures depend on its size.", "The shares of the highest filled and the lowest empty state are means over any states that are degenerate with them. Those within 0.3 eV can differ, since a flatter band nearby can outweigh that state.", "The rest of the states lies in shells that aren't named, such as most elements' outer s, or in no orbital, as between the atoms. Most metals' empty p shells aren't projected on, so their neighbours' counts and shares take in part of that weight.", "These states are calculated without spin–orbit coupling, which would split Se 4p.", "The remaining notes are on the crystal's structure and ground state.", "In our tests on oxides of divalent Mn or Ni, the gap in r²SCAN with a U was mostly too narrow, by up to 1.8 eV.", "r²SCAN+U+rVV10 can choose the wrong magnetic order, or give one to a crystal that really has none."], "caution": "The crystal's structure or ground state is in some doubt; see the notes after the results.", "values": {"filled_shells": {"Ni 3d": {"electrons_per_atom": 8.4, "centre_eV": -2.8, "lower_mark_eV": -5.8, "upper_mark_eV": -1.0}, "Se 4p": {"electrons_per_atom": 2.8, "centre_eV": -4.68, "lower_mark_eV": -7.3, "upper_mark_eV": -0.6}, "O 2p": {"electrons_per_atom": 4.8, "centre_eV": -4.21, "lower_mark_eV": -7.1, "upper_mark_eV": -1.3}}, "shares_within_0.3_eV_of_the_valence_band_top_percent": {"O 2p": 34, "Ni 3d": 30, "Se 4p": 29, "the rest": 7}, "shares_within_0.3_eV_of_the_conduction_band_bottom_percent": {"Se 4p": 41, "Ni 3d": 28, "O 2p": 16, "the rest": 16}, "shares_of_the_highest_filled_state_percent": {"Ni 3d": 36, "O 2p": 31, "Se 4p": 29, "the rest": 4}, "shares_of_the_lowest_empty_state_percent": {"Se 4p": 32, "Ni 3d": 31, "O 2p": 14, "the rest": 23}}, "structure": {"cell": {"a": 11.923, "b": 4.365, "c": 4.9, "beta": 113.22}, "sites": [["Ni", "2a", 0, 0, 0], ["Ni", "2b", 0, 0.3755, 0.5], ["Se", "4c", 0.1518, 0.7271, 0.6578], ["O", "4c", 0.1, 0.0694, 0.7664], ["O", "4c", 0.1431, 0.8248, 0.3095]], "relaxed_in": "r²SCAN+U+rVV10 (U = 2.4 eV on Ni)", "starting_structure": "a calculated one from the Alexandria database"}, "ground_state": {"method": "r²SCAN+U+rVV10", "program": "our DFT code", "energy_above_hull_meV_per_atom": 392, "magnetic_order": "antiferromagnetic"}, "notes_on_the_results": {"notes": ["The remaining notes are on the crystal's structure and ground state.", "The electrons with a U may settle in several states, and this is the lowest that a search found in this cell."]}, "run_times": {"this_property": ["Our DFT code, r²SCAN+U+rVV10 single point with density of states (16 atoms, 90 k-points, 780-point k-mesh for the density of states, spin-polarised): 2.6 min on 16 vCPUs (Intel Xeon)."]}}